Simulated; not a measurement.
{"formula": "CsScCl3", "space_group": "P6_3/mmc", "property": "relaxed structure and formation energy", "method": {"name": "r²SCAN+rVV10", "program": "dft", "known_error": "On compounds with a large volume per atom in our tests, it missed measured formation enthalpies by 0.06 eV per atom and volumes by 1.7% on average. Its competing phases and elements may have used any of our builds. Put on one zero, their energies agreed within 0.13 meV per atom in nine of ten, but about one magnetic run in fifty ended in another state."}, "notes": ["A learned potential took the relaxation's first steps, and DFT finished it. No distortion of lower symmetry was looked for, except any that an order of spins or orbitals brings, so the crystal may be unstable against one.", "The hull is built from a list of measured and predicted phases of these elements, in the same method. Most of those were relaxed by a learned potential and then loosely by DFT, which in a few left the potential's cell as it was.", "In our tests the cohesive energies of 22 transition metals missed by 0.4 eV per atom on average, and a compound carries its elements' errors in proportion.", "The states at the Fermi level are averaged over about 0.1 eV.", "The formation energy is relative to bcc Cs, hcp Sc (ferromagnetic in r²SCAN+rVV10, unlike the real metal; the moments lower that metal by about 40 meV per Sc atom) and Cl₂ molecules.", "Our list of phases has no other structure of this formula, so none was compared.", "Without a U, r²SCAN+rVV10 can turn an insulating oxide or halide with moments into a metal.", "r²SCAN+rVV10 can give a metal moments that are too large, or that the real one lacks, and can choose the wrong order."], "caution": "Some of these results are doubtful; see the notes after them.", "values": {"formation_energy_eV_per_atom": -2.373, "energy_above_hull_meV_per_atom": 4, "cohesive_energy_eV_per_atom": 4.16, "band_gap_eV": 0.0, "states_at_fermi_level_per_eV_per_atom": 0.34, "unenhanced_sommerfeld_coefficient_mJ_per_K2_per_mol_of_atoms": 0.8, "density_g_per_cm3": 3.4, "volume_Å3_per_atom": 27.76, "magnetic_order": "ferromagnetic", "kind_of_order_is_decided_in_this_method": false, "net_moment_μB_per_formula_unit": 0.19, "dimensions_of_bonding": 3, "is_polar": false, "nearest_neighbours_Å": {"Sc–Cl": 2.58, "Cs–Cl": 3.65}, "neighbours": {"Cs": "12 Cl (6 at 3.65 and 6 at 3.68 Å) [CsCl₁₂ anticuboctahedron]", "Sc": "6 Cl at 2.58 Å and 2 Sc at 2.95 Å [ScCl₆ octahedron]", "Cl": "2 Sc at 2.58 Å (70° apart) and 4 Cs (2 at 3.65 and 2 at 3.68 Å)"}, "lowest_mixture_of_other_formulas": [{"formula": "Cs3Sc2Cl9", "space_group": "R-3c", "share_of_atoms": 0.933, "formation_energy_eV_per_atom": -2.547, "structure_is_from": "the Materials Project"}, {"formula": "Sc", "share_of_atoms": 0.067}], "energy_above_that_mixture_meV_per_atom": 4}, "measured": ["Measured at an unlisted temperature: a = 7.350 Å and c = 6.045 Å (Poeppelmeier et al., Inorganic Chemistry 19, 129, 1980; COD 4343633). The relaxed volume is 1.9% smaller. In the measured cell, the relaxed fractional coordinates put every atom within 0.06 Å of its measured place.", "Measured: volume 28.28 Å³/atom (diffraction)."], "structure": {"cell": {"a": 7.368, "c": 5.904}, "sites": [["Cs", "2c", "1/3", "2/3", 0.25], ["Sc", "2a", 0, 0, 0], ["Cl", "6h", 0.8345, 0.669, 0.25]], "relaxed_in": "r²SCAN+rVV10", "before_relaxation": {"source": "a measured one from the Crystallography Open Database", "space_group": "P6_3/mmc", "cell": {"a": 7.35, "c": 6.045}, "sites": [["Cs", "2c", "1/3", "2/3", 0.25], ["Sc", "2a", 0, 0, 0], ["Cl", "6h", 0.8389, 0.6778, 0.25]]}}, "notes_on_the_results": {"notes": ["Its moments are too faint for the states to be ranked, so the kind of order isn't decided.", "Through its 6 Cl, Sc shares faces with 2 Sc. That count leaves out Cs.", "The relaxed crystal is itself among the listed phases, one from the Materials Project, and the Materials Project or the COD lists a sample in its space group."]}, "run_times": {"relaxation_and_ground_state": ["r²SCAN+rVV10 single point, 7 runs (10 atoms): from 10 s (150 k-points, light settings) to 40 s (150 k-points, spin-polarised, light settings) on 4 vCPUs (AMD EPYC), summing to 2.1 min.", "r²SCAN+rVV10 single point, 5 runs (spin-polarised): from 9 s (10 atoms, 441 k-points) to 17 s (20 atoms, 108 k-points, light settings) on 16 vCPUs (AMD EPYC), summing to 68 s.", "r²SCAN+rVV10 relaxation (10 atoms, 175 k-points, spin-polarised, 4 steps): 13 s on 16 vCPUs (AMD EPYC).", "r²SCAN+rVV10 single point with band energies (10 atoms, 441 k-points, bands at 92 k-points, spin-polarised): 18 s on 16 vCPUs (AMD EPYC).", "Together these used 35 vCPU-minutes."]}}